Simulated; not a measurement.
{"material": "amorphous Ti₈₁Ta₁₉ oxide", "family": "optical oxide films and glasses", "design": {"base": "Ti", "second": "Ta", "second_percent": 19, "third": null, "third_percent": 0, "fourth": null, "fourth_percent": 0}, "nominal_atomic_percent": {"O": 67.69, "Ta": 6.14, "Ti": 26.17}, "method": "One cell of this glass, which learned potentials quenched from the melt and DFT then relaxed. One cell's values scatter about the glass's. Springs kept the hot anions from pairing. So fast a quench leaves more disorder than a real glass has, and the composition may really crystallise or unmix. VASP then calculated the cells in r²SCAN+rVV10 at one k-point, without spin. A cell counts as relaxed if no force is over 0.15 eV/Å. A learned potential proposes how the ions follow a strain or a field, and directions in which it slides are pinned. That can leave one cell's modulus a fifth too high. The moduli are Voigt's averages, an upper bound. Neighbours are counted within 1.32 times the cation's usual distance to its three nearest anions, and their means are over the cations. The mean bond length averages each kind of bond's median. The formation energy is from the elements' crystals and molecules, whose runs had their own cutoff and k-meshes, with no correction. The electrons' responses are plain r²SCAN's. The spectrum is of independent electrons on a finer mesh, with the empty bands raised by HSE06's shift. Tauc's line is fitted where α is 30,000 to 200,000 per cm, and no gap is given where it ends well below the cells' lowest transitions. The index is at 633 nm, from ε∞ in a finite field, with that spectrum's dispersion.", "check_against_measurements": {"summary": "Against measurements on dense films and bulk glasses of oxides and oxynitrides, this method's mean error, and its root-mean-square error in a change, were: density 1% low and 5% (45 cases); Young's modulus 18% low and 21% (29 cases); index 1% high and 3% (34 cases); dielectric constant κ 3% low and 37% (76 cases); Tauc gap 13% low and 23% (31 cases, and 1 with no value). Over amorphous materials of all sorts, they were 1% high and 2% for 50 bond lengths, and 1% high and 13% for 53 coordination numbers. No formation energy or thermal conductivity was compared.", "properties": {"density": {"bar": "met", "least_change_taken_as_resolved": "12%"}, "Young's modulus": {"bar": "missed, with an error in a change of 21% (23% among films), against a bar of 11% and 64% for predicting no change", "least_change_taken_as_resolved": "26%"}, "refractive index": {"bar": "missed, with an error in a change of 4.1% among films, against a bar of 3.5% and 19% for predicting no change", "least_change_taken_as_resolved": "7%"}, "dielectric constant κ": {"bar": "missed, with an error in a change of 37% (45% among films), against a bar of 15% and 90% for predicting no change", "least_change_taken_as_resolved": "57%"}, "Tauc gap": {"bar": "missed, with an error in a change of 23%, against a bar of 9% and 39% for predicting no change", "least_change_taken_as_resolved": "26%"}, "mean bond length": {"bar": "missed, with an error in a change of 2.7% among films, against a bar of 2% and 22% for predicting no change", "least_change_taken_as_resolved": "4%"}, "mean coordination number": {"bar": "missed, with an error in a change of 13% (15% among films), against a bar of 10% and 69% for predicting no change", "least_change_taken_as_resolved": "17%"}}}, "atoms_in_the_cell": {"O": 67, "Ta": 6, "Ti": 26}, "density_g_per_cm3": 4.809, "youngs_modulus_gpa": 102.673, "mean_coordination": 5.656, "mean_bond_length_angstrom": 1.938, "formation_energy_ev_per_atom": -3.223, "bulk_modulus_gpa": 71.765, "shear_modulus_gpa": 40.693, "failures": [], "structure_from_the_learned_potential": {"cubic_cell_side_angstrom": 10.528, "positions_angstrom": {"O": [[6.238, 8.62, 7.896], [6.123, 6.704, 0.077], [2.34, 4.723, 3.36], [6.618, 3.854, 10.281], [1.741, 4.384, 0.821], [3.066, 9.387, 1.67], [4.752, 10.176, 3.327], [7.814, 7.669, 2.896], [5.321, 0.899, 0.906], [0.23, 6.617, 6.686], [7.403, 4.556, 2.134], [2.009, 7.19, 0.703], [0.129, 6.118, 2.247], [3.814, 8.824, 5.386], [7.047, 5.603, 4.685], [4.549, 4.479, 8.566], [8.261, 1.066, 6.695], [3.218, 6.036, 6.568], [4.741, 9.106, 9.946], [9.597, 4.752, 0.092], [4.742, 7.607, 2.805], [8.593, 9.38, 5.162], [8.134, 1.818, 0.963], [2.89, 0.257, 10.099], [5.999, 0.228, 5.645], [8.185, 3.369, 5.051], [5.044, 4.482, 2.646], [6.508, 9.001, 1.129], [1.028, 9.328, 9.926], [6.261, 8.23, 4.916], [9.822, 3.429, 2.569], [9.889, 0.462, 9.381], [6.239, 2.164, 4.004], [2.603, 3.498, 7.058], [1.608, 8.542, 6.865], [3.017, 7.706, 8.876], [6.28, 0.915, 8.757], [8.226, 7.429, 9.203], [10.244, 9.536, 2.635], [2.071, 7.435, 4.066], [1.417, 2.493, 9.388], [3.242, 2.5, 0.724], [8.735, 4.775, 7.697], [2.297, 10.174, 3.977], [6.367, 3.368, 7.097], [8.154, 2.514, 8.755], [1.551, 0.702, 7.415], [0.115, 4.681, 4.952], [3.688, 2.123, 3.035], [10.28, 2.734, 6.579], [9.755, 7.719, 0.69], [9.402, 1.192, 4.03], [1.838, 5.228, 9.057], [4.8, 4.069, 5.124], [3.323, 1.25, 5.648], [3.998, 10.086, 7.491], [0.206, 6.989, 9.095], [9.667, 9.058, 7.732], [7.252, 10.447, 3.011], [4.078, 4.751, 0.483], [4.198, 2.178, 8.957], [0.501, 10.061, 5.385], [7.893, 9.822, 9.943], [1.128, 2.158, 4.483], [8.352, 7.255, 6.519], [9.917, 7.312, 4.355], [1.459, 0.991, 1.936]], "Ta": [[5.916, 5.087, 0.921], [9.677, 8.87, 9.622], [0.673, 5.853, 0.242], [1.92, 6.795, 7.713], [0.998, 5.903, 3.892], [2.945, 3.656, 9.647]], "Ti": [[8.679, 3.558, 1.183], [1.506, 2.245, 6.297], [8.18, 0.759, 8.479], [4.725, 1.177, 4.399], [7.789, 7.191, 4.808], [9.608, 7.901, 2.513], [0.642, 0.409, 3.463], [7.906, 0.407, 4.804], [8.442, 3.152, 6.906], [4.526, 0.22, 9.074], [9.914, 3.061, 4.342], [6.006, 2.886, 8.738], [1.202, 0.723, 9.215], [5.413, 9.188, 6.375], [3.295, 0.811, 1.647], [6.516, 8.318, 9.742], [6.172, 8.747, 2.893], [6.978, 0.394, 1.199], [3.348, 8.618, 3.434], [9.198, 6.448, 7.878], [2.441, 10.01, 5.959], [4.122, 4.452, 6.754], [10.24, 8.543, 6.03], [3.324, 3.801, 2.127], [6.296, 4.024, 4.088], [2.76, 8.666, 10.461]]}}, "structure_relaxed_by_dft": {"cubic_cell_side_angstrom": 10.551, "positions_angstrom": {"O": [[6.248, 8.651, 7.914], [6.098, 6.735, 0.076], [2.341, 4.742, 3.358], [6.621, 3.895, 10.281], [1.753, 4.391, 0.818], [3.087, 9.407, 1.666], [4.783, 10.169, 3.339], [7.853, 7.705, 2.917], [5.341, 0.9, 0.922], [0.218, 6.634, 6.709], [7.421, 4.571, 2.117], [2.019, 7.208, 0.689], [0.148, 6.143, 2.258], [3.833, 8.836, 5.396], [7.086, 5.613, 4.662], [4.538, 4.477, 8.549], [8.26, 1.062, 6.729], [3.177, 6.059, 6.565], [4.769, 9.155, 9.965], [9.625, 4.778, 0.101], [4.774, 7.617, 2.799], [8.642, 9.394, 5.199], [8.146, 1.834, 0.954], [2.901, 0.246, 10.118], [6.022, 0.22, 5.646], [8.192, 3.364, 5.064], [5.053, 4.464, 2.644], [6.553, 9.03, 1.141], [1.031, 9.356, 9.945], [6.291, 8.248, 4.919], [9.823, 3.434, 2.577], [9.91, 0.45, 9.377], [6.221, 2.176, 4.002], [2.573, 3.504, 7.064], [1.626, 8.555, 6.872], [3.031, 7.72, 8.905], [6.281, 0.939, 8.776], [8.241, 7.456, 9.232], [10.276, 9.543, 2.692], [2.087, 7.462, 4.051], [1.413, 2.492, 9.415], [3.233, 2.499, 0.722], [8.748, 4.786, 7.69], [2.333, 10.198, 3.975], [6.411, 3.334, 7.116], [8.182, 2.539, 8.793], [1.58, 0.703, 7.444], [0.137, 4.658, 4.964], [3.693, 2.109, 3.031], [10.287, 2.711, 6.615], [9.782, 7.763, 0.693], [9.43, 1.187, 4.067], [1.832, 5.245, 9.086], [4.834, 4.11, 5.162], [3.335, 1.25, 5.653], [4.022, 10.111, 7.49], [0.204, 7.014, 9.125], [9.712, 9.042, 7.738], [7.28, 10.478, 3.036], [4.09, 4.749, 0.473], [4.191, 2.186, 8.979], [0.538, 10.093, 5.402], [7.905, 9.853, 9.948], [1.119, 2.158, 4.497], [8.357, 7.251, 6.536], [9.946, 7.31, 4.379], [1.453, 0.971, 1.943]], "Ta": [[5.922, 5.108, 0.932], [9.695, 8.893, 9.636], [0.682, 5.879, 0.25], [1.905, 6.827, 7.746], [1.001, 5.926, 3.922], [2.931, 3.67, 9.674]], "Ti": [[8.701, 3.577, 1.174], [1.478, 2.238, 6.313], [8.184, 0.788, 8.521], [4.73, 1.16, 4.403], [7.814, 7.202, 4.819], [9.646, 7.913, 2.52], [0.66, 0.402, 3.496], [7.934, 0.397, 4.832], [8.446, 3.157, 6.928], [4.532, 0.243, 9.073], [9.914, 3.063, 4.345], [6.001, 2.91, 8.759], [1.206, 0.721, 9.236], [5.44, 9.202, 6.386], [3.281, 0.819, 1.64], [6.521, 8.345, 9.782], [6.195, 8.77, 2.908], [6.996, 0.407, 1.218], [3.374, 8.634, 3.432], [9.201, 6.462, 7.905], [2.47, 10.026, 5.972], [4.072, 4.482, 6.754], [10.272, 8.556, 6.038], [3.322, 3.807, 2.128], [6.305, 4.031, 4.1], [2.775, 8.7, 10.48]]}}, "run_times": ["melt and quench on the learned potential PET-MAD-S 1.6 (with VASP's single points, to correct its pressure), 6 runs (99 atoms): 4,064 to 7,987 s each on 4 vCPUs (AMD EPYC, Intel Xeon).", "r²SCAN+rVV10 relaxation in VASP, 6 runs (99 atoms): 562 to 6,571 s each on 16 vCPUs (AMD EPYC, Intel Xeon).", "r²SCAN response to a field in VASP, 4 runs (99 atoms): 1,022 to 2,225 s each on 16 vCPUs (AMD EPYC, Intel Xeon).", "r²SCAN+rVV10 force constants in VASP, 4 runs (99 atoms): 730 to 1,206 s each on 16 vCPUs (AMD EPYC).", "r²SCAN+rVV10 elastic constants in VASP, 6 runs (99 atoms): 985 to 3,644 s each on 16 vCPUs (AMD EPYC).", "HSE06 levels in VASP, 4 runs (99 atoms): 293 to 501 s each on 16 vCPUs (AMD EPYC).", "r²SCAN optical spectrum in VASP, 4 runs (99 atoms): 686 to 1,109 s each on 16 vCPUs (AMD EPYC)."]}